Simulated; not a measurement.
{"what": "The least recoil energy that knocks Ga off a surface, as in sputtering and in the ion step of plasma atomic layer etching", "surface": "bare GaN(10-10)", "kick": "It's given to the Ga atom, 25° from the outward normal, towards one azimuth that was drawn at random from those with no atom straight ahead.", "series": "Other records change the material, its ending, the modifier, its coverage, the kicked atoms or the angle.", "method": "Born–Oppenheimer molecular dynamics in plane-wave PAW DFT, with r²SCAN in VASP, a cutoff of 400 eV and no dipole correction. It has Γ alone, Gaussian smearing of 0.08 eV, whose free energy it follows, and the PAW files Ga_d and N.", "search": "The kicked atoms are given one common velocity, and the rest start still, at 0 K. Velocity Verlet moves them on VASP's forces, with no thermostat and a time step that keeps each move under about 0.1 Å. As bonds stretch, the electrons are solved again from spin-polarised starts, and a lower state is taken. A trial near the threshold then goes back to about where that state became the lower. The energy that it still gains is added to the outward motion of the kicked atoms and their ligands. A trial ends once the leading atom has turned back, or has come clear, with whatever it carries, by 2.5 Å more than the covalent radii's sum and at least 4 Å, or by 0.8 Å less once it's over the whole slab and pulled by under 0.2 eV/Å. One that does neither in 1.6 ps or 700 steps, or that nears the slab's next image, counts as not leaving. One that is clear counts as leaving if it has energy to spare. That is its kinetic energy along the normal, less the binding that remains and the numerical drift of the total energy, of which a hot molecule, or one with atoms that weren't kicked, is charged only its rise's share. The binding comes from the slab and the fragment calculated apart, each neutral and as it stands. Kicks are tried until one that takes it off and one that doesn't lie within 6%. That assumes that a stronger kick never does less, which can fail where the atom runs into others or can take them with it. Where that seemed likely, a weaker kick was tried too.", "limits": "This is one site and one direction, and counts only the first flight. What leaves is taken to be neutral, and the electrons stay in their lowest state that was found. Their total spin is free to change, which a real flight may be too quick for, and would then cost more. There are no vibrations, which would spread the threshold, and no spin–orbit coupling, which would lower it for a heavy open-shell atom. It isn't the ion energy at which sputtering begins, since an ion passes on only part of its energy, and that has to be turned outwards.", "check_against_measurements": "Three thresholds in r²SCAN were checked against electron-beam damage. A threshold's largest part is the energy to free an atom, which was checked by 24 elements' cohesive energies, without zero-point or spin–orbit terms. In r²SCAN those are a mean of 0.36 eV (6%) off, and the differences between elements 0.51 eV (25%), of which 94% have the right sign. The three thresholds meet the marks that were set beforehand, and those differences miss theirs, of 20%. Neither check has a surface of this sort, so it's unchecked.", "slab": "Ga₄₈N₄₈, over 99 Å². The slab was cut from the bulk crystal, with 4 bilayers and a bare, relaxed back. The lowest 2 are held. Its lattice is r²SCAN+rVV10's, from our DFT code. Its free atoms were relaxed in r²SCAN in VASP, to a largest force of 0.04 eV/Å.", "threshold_in_r²SCAN": {"eV": 10.4, "between_eV": [10.17, 10.73], "found": "where the spare energy vanishes, by interpolation", "the_Ga_leaves_just_above_it_as": "Ga", "ratio_to_the_frozen_removal_energy": 1.16}, "the_kicked_atoms": {"about": "In r²SCAN, before the kick. Bonds are judged by distance, up to 1.25 times the covalent radii's sum, but none is counted between a compound's cations, and only one for an H on a non-metal. Bader's charges scatter by about 0.1 e between like atoms.", "kicked_mass_Da": 69.7, "depth_of_the_Ga_under_the_highest_atom_Å": 0.26, "bonds_to_the_rest_Å": {"Ga–N": [1.81, 1.9, 1.9]}, "Bader_charges_e": {"the_kicked_Ga": 1.49, "mean_of_the_atoms_that_hold_it": {"N": -1.55}}, "the_slab's_gap_on_these_k_points_eV": 1.92}, "frozen_removal_energy": {"about": "The energy to take the kicked atoms far away with every atom frozen, theirs and the slab's, as single points on the r²SCAN structure. The slab and the free atoms are each neutral, and each the lowest that a few starting spins led to. The other methods start from r²SCAN's electronic states, and only rVV10 has long-range dispersion. Nothing relaxes, so it's more than a desorption energy.", "eV": {"r²SCAN": 8.93, "r²SCAN+rVV10": 9.19, "PBEsol": 9.34, "RPBE": 7.7, "HSE06": 9.19}, "the_methods": "agree that it costs energy", "spread_eV": 1.64, "spread_%_of_r²SCAN's": 18.3, "moments_in_r²SCAN_μB": {"free Ga": 1, "the slab that is left": 3.0}}, "trials_in_r²SCAN": [{"kick_eV": 10.17, "outcome": "Ga comes clear, but would fall back", "after_fs": 170, "steps_calculated": 71, "highest_rise_Å": 4.42, "kinetic_energy_along_the_normal_eV": 0.72, "binding_that_remains_eV": 0.92, "spare_eV": -0.17, "gained_by_changes_of_spin_state_eV": 0.04, "drift_of_the_total_energy_%_of_the_kick": -0.3}, {"kick_eV": 10.73, "outcome": "Ga leaves", "after_fs": 153, "steps_calculated": 66, "highest_rise_Å": 4.46, "kinetic_energy_along_the_normal_eV": 1.17, "binding_that_remains_eV": 0.91, "spare_eV": 0.27, "gained_by_changes_of_spin_state_eV": 0.05, "drift_of_the_total_energy_%_of_the_kick": -0.1}, {"kick_eV": 11.46, "outcome": "Ga leaves", "after_fs": 135, "steps_calculated": 62, "highest_rise_Å": 4.42, "kinetic_energy_along_the_normal_eV": 1.8, "binding_that_remains_eV": 0.98, "spare_eV": 0.82, "gained_by_changes_of_spin_state_eV": 0.04, "drift_of_the_total_energy_%_of_the_kick": 0.0}, {"kick_eV": 14.13, "outcome": "Ga leaves", "after_fs": 105, "steps_calculated": 54, "highest_rise_Å": 4.41, "kinetic_energy_along_the_normal_eV": 4.08, "binding_that_remains_eV": 1.03, "spare_eV": 3.04, "gained_by_changes_of_spin_state_eV": 0.55, "drift_of_the_total_energy_%_of_the_kick": 0.1}], "the_slowest_flight_that_left": {"about": "In r²SCAN, after the kick of 10.73 eV. The rise, the kinetic energy and the pull are along the normal, for the centre of mass of the kicked atoms with any ligands that hung on them, less any that have broken away. Their moment is that within the PAW spheres, which hold only part of it.", "columns": ["fs", "rise_Å", "kinetic_energy_eV", "the_cell's_potential_energy_eV", "pull_back_eV_per_Å", "moment_μB"], "rows": [[11.44, 0.55, 7.76, 1.39, 3.48, 0.0], [22.7, 1.05, 6.14, 3.18, 3.35, 0.32], [35.57, 1.54, 4.68, 4.8, 1.46, 0.0], [49.97, 2.03, 3.81, 5.6, 1.9, 0.01], [66.08, 2.52, 2.96, 6.65, 1.5, 0.01], [85.73, 3.05, 2.28, 7.31, 1.15, 0.01], [105.38, 3.51, 1.79, 7.78, 0.99, 0.01], [130.64, 4.04, 1.36, 8.1, 0.58, 0.07]], "hardest_pull_eV_per_Å": 4.07, "at_a_rise_of_Å": 0.72, "as_Ga_comes_clear": {"angle_from_the_normal_deg": 33, "kinetic_energy_of_its_sideways_motion_eV": 0.5, "kinetic_energy_of_the_slab_eV": 0.56, "largest_move_of_an_atom_of_the_slab_Å": 0.57}}, "least_energy_of_a_particle_that_could_give_the_kick": {"about": "By the kinematics of one elastic head-on collision, from the r²SCAN threshold. They hold only for one direct hit from behind the atom, as by an electron that has crossed a thin foil, and aren't thresholds for a plasma's ions.", "an_ion_eV": {"He": 50.6, "Ne": 14.9, "Ar": 11.2, "Kr": 10.5, "Xe": 11.5}, "an_electron_keV": 263.0}, "tests_of_the_method": {"The frozen removal energy in r²SCAN on a shifted 2×2 mesh": {"eV": 9.03, "difference_eV": 0.1, "difference_%": 1.1}}, "structure": {"about": "In Å, with atoms counted from 0.", "cell": [[10.845, 0.0, 0.0], [-4.937, 9.095, 0.0], [0.0, 0.0, 23.1]], "symbols": ["Ga", "Ga", "Ga", "Ga", "Ga", "Ga", "N", "N", "N", "N", "N", "N", "Ga", "Ga", "Ga", "Ga", "Ga", "Ga", "N", "N", "N", "N", "N", "N", "Ga", "Ga", "Ga", "Ga", "Ga", "Ga", "N", "N", "N", "N", "N", "N", "Ga", "Ga", "Ga", "Ga", "Ga", "Ga", "N", "N", "N", "N", "N", "N", "Ga", "Ga", "Ga", "Ga", "Ga", "Ga", "N", "N", "N", "N", "N", "N", "Ga", "Ga", "Ga", "Ga", "Ga", "Ga", "N", "N", "N", "N", "N", "N", "Ga", "Ga", "Ga", "Ga", "Ga", "Ga", "N", "N", "N", "N", "N", "N", "Ga", "Ga", "Ga", "Ga", "Ga", "Ga", "N", "N", "N", "N", "N", "N"], "positions": [[4.111, 2.416, 2.248], [1.642, 6.964, 2.248], [6.903, 3.932, 2.249], [4.434, 8.479, 2.248], [-1.15, 5.448, 2.248], [1.319, 0.9, 2.248], [3.256, 3.991, 2.0], [0.787, 8.538, 2.0], [6.048, 5.507, 2.0], [8.517, 0.959, 2.0], [-2.005, 7.022, 2.0], [0.464, 2.475, 2.0], [4.356, 5.293, 2.797], [6.825, 0.746, 2.797], [-3.697, 6.809, 2.797], [-1.228, 2.262, 2.797], [-0.904, 8.325, 2.797], [1.564, 3.777, 2.797], [3.429, 7.002, 2.882], [5.898, 2.455, 2.882], [-4.624, 8.518, 2.882], [-2.156, 3.97, 2.882], [3.105, 0.939, 2.881], [0.637, 5.486, 2.881], [5.574, 3.052, 4.779], [3.105, 7.599, 4.779], [-2.48, 4.567, 4.779], [-0.011, 0.02, 4.779], [0.313, 6.083, 4.779], [2.781, 1.536, 4.779], [4.649, 4.754, 4.729], [7.118, 0.207, 4.729], [-3.404, 6.27, 4.729], [-0.935, 1.723, 4.729], [-0.612, 7.786, 4.729], [1.857, 3.238, 4.729], [5.746, 6.062, 5.622], [8.215, 1.515, 5.622], [-2.306, 7.578, 5.622], [0.162, 3.03, 5.622], [0.486, 9.093, 5.622], [2.955, 4.546, 5.622], [4.815, 7.778, 5.649], [7.283, 3.232, 5.65], [1.699, 0.199, 5.649], [-0.77, 4.747, 5.649], [4.491, 1.715, 5.649], [2.023, 6.262, 5.649], [6.978, 3.794, 7.518], [4.509, 8.341, 7.517], [-1.075, 5.309, 7.517], [1.394, 0.762, 7.517], [1.717, 6.825, 7.517], [4.186, 2.278, 7.517], [6.046, 5.511, 7.487], [8.515, 0.963, 7.487], [-2.007, 7.026, 7.487], [0.462, 2.479, 7.487], [0.785, 8.542, 7.487], [3.254, 3.995, 7.487], [-3.717, 6.846, 8.365], [-1.248, 2.299, 8.365], [-0.925, 8.362, 8.365], [1.544, 3.814, 8.365], [6.805, 0.783, 8.365], [4.336, 5.33, 8.365], [-4.641, 8.55, 8.419], [-2.173, 4.002, 8.419], [3.088, 0.97, 8.419], [0.619, 5.518, 8.419], [5.88, 2.486, 8.419], [3.412, 7.034, 8.419], [-2.462, 4.534, 10.362], [-4.93, 9.081, 10.362], [0.33, 6.05, 10.361], [2.799, 1.502, 10.362], [3.122, 7.566, 10.361], [5.591, 3.018, 10.362], [-3.391, 6.246, 10.268], [-0.922, 1.699, 10.268], [-0.599, 7.762, 10.268], [1.87, 3.215, 10.268], [7.131, 0.183, 10.268], [4.662, 4.73, 10.268], [-2.385, 7.723, 10.914], [0.083, 3.176, 10.914], [5.344, 0.144, 10.914], [2.875, 4.691, 10.914], [8.136, 1.66, 10.914], [5.667, 6.207, 10.914], [1.696, 0.205, 11.178], [-0.773, 4.753, 11.178], [4.488, 1.721, 11.178], [2.019, 6.268, 11.178], [7.28, 3.237, 11.178], [4.811, 7.784, 11.178]], "held_atoms": [0, 1, 2, 3, 4, 5, 6, 7, 8, 9, 10, 11, 12, 13, 14, 15, 16, 17, 18, 19, 20, 21, 22, 23, 24, 25, 26, 27, 28, 29, 30, 31, 32, 33, 34, 35, 36, 37, 38, 39, 40, 41, 42, 43, 44, 45, 46, 47], "kicked_atoms": [84], "direction_of_the_kick": [-0.108, -0.408, 0.906], "moves_of_over_0.2_Å_by_the_end_of_the_trial_at_10.73_eV": {"N 78": [-0.16, -0.2, -0.08], "N 80": [0.44, 0.01, -0.18], "Ga 84": [-0.58, -2.03, 4.46], "N 90": [-0.28, 0.44, 0.23]}}, "run_times": ["r²SCAN relaxation in VASP (96 atoms): 1,349 s on 16 vCPUs (AMD EPYC).", "single point in VASP (r²SCAN), 8 runs (95 to 96 atoms): 146 to 1,988 s each on 16 vCPUs (AMD EPYC, Intel Xeon).", "single points of a free atom or molecule in VASP, in several spin states (r²SCAN) (1 atoms): 47 s on 16 vCPUs (AMD EPYC).", "a leg of a r²SCAN trajectory in VASP, 15 runs (96 atoms): 1,892 to 5,641 s each on 16 vCPUs (AMD EPYC, Intel Xeon).", "single points in VASP (r²SCAN, r²SCAN+rVV10, PBEsol, RPBE), 2 runs (95 to 96 atoms): 464 to 766 s each on 16 vCPUs (AMD EPYC).", "single points of a free atom or molecule in VASP, in several spin states (r²SCAN, r²SCAN+rVV10, PBEsol, RPBE) (1 atoms): 77 s on 16 vCPUs (AMD EPYC).", "r²SCAN single point in VASP, with Bader's charges by critic2 (96 atoms): 201 s on 16 vCPUs (AMD EPYC).", "single points in VASP (r²SCAN, HSE06), 2 runs (95 to 96 atoms): 1,038 to 1,959 s each on 16 vCPUs (AMD EPYC).", "single points of a free atom or molecule in VASP, in several spin states (r²SCAN, HSE06) (1 atoms): 73 s on 16 vCPUs (AMD EPYC)."]}